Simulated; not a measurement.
{"formula": "C11H8AgN3O3S", "space_group": "P-1", "property": "relaxed structure and formation energy", "method": {"name": "r²SCAN+rVV10", "program": "dft", "known_error": "On molecular and organic crystals with hydrogen in our tests, none with a Hubbard U, it put 14 formation energies 0.1 eV per atom below their measured enthalpies, and made volumes 5% too small, on average. Its competing phases and elements may have used any of our builds. Put on one zero, their energies agreed within 0.13 meV per atom in nine of ten, but about one magnetic run in fifty ended in another state."}, "notes": ["The hull is built from a list of measured and predicted phases of these elements, in the same method. Most of those were relaxed by a learned potential and then loosely by DFT, which in a few left the potential's cell as it was.", "In our tests the cohesive energies of 22 transition metals missed by 0.4 eV per atom on average, and a compound carries its elements' errors in proportion.", "The formation energy leaves out zero-point energy, which matters with so much hydrogen.", "The cohesive energy is relative to free atoms, and not to free molecules.", "An organic compound can lie far above the hull and still keep, since its bonds change only over high barriers.", "The groups are judged by their atoms' distances, and leave out bonds to metals.", "A label such as C1 counts that element's sites, in the structure's order.", "The formation energy is relative to fcc Ag, graphite, O₂ molecules, N₂ molecules, H₂ molecules and orthorhombic S₈.", "Our list of phases has no other structure of this formula, so none was compared.", "r²SCAN+rVV10 puts Cu's and Ag's filled d levels too high, so such a compound's gap is typically 0.6 to 1.1 eV too narrow, and can close."], "structure": {"cell": {"a": 7.231, "b": 7.72, "c": 11.355, "alpha": 70.33, "beta": 82.07, "gamma": 71.03}, "sites": [["Ag", "2i", 0.064, 0.3128, 0.4264], ["C", "2i", 0.2158, 0.3586, 0.7769], ["C", "2i", 0.1884, 0.8808, 0.1964], ["C", "2i", 0.2003, 0.8028, 0.1013], ["C", "2i", 0.241, 0.8887, 0.3975], ["C", "2i", 0.261, 0.7693, 0.314], ["C", "2i", 0.2977, 0.0803, 0.6716], ["C", "2i", 0.2884, 0.6047, 0.1276], ["C", "2i", 0.3267, 0.1747, 0.8445], ["C", "2i", 0.3675, 0.0312, 0.7906], ["C", "2i", 0.349, 0.5724, 0.3403], ["C", "2i", 0.3621, 0.4912, 0.2456], ["O", "2i", 0.1049, 0.793, 0.8225], ["O", "2i", 0.2213, 0.2335, 0.1069], ["O", "2i", 0.2959, 0.8196, 0.5061], ["N", "2i", 0.1493, 0.3976, 0.6646], ["N", "2i", 0.1582, 0.0802, 0.3385], ["N", "2i", 0.1913, 0.2576, 0.6116], ["H", "2i", 0.1464, 0.8892, 0.0088], ["H", "2i", 0.1777, 0.4796, 0.813], ["H", "2i", 0.2971, 0.5388, 0.0558], ["H", "2i", 0.3217, 0.9761, 0.6221], ["H", "2i", 0.3738, 0.1506, 0.9365], ["H", "2i", 0.4111, 0.4841, 0.4306], ["H", "2i", 0.4514, 0.8848, 0.8374], ["H", "2i", 0.4327, 0.3381, 0.2638], ["S", "2i", 0.1037, 0.1241, 0.1951]], "relaxed_in": "r²SCAN+rVV10", "before_relaxation": {"source": "a measured one from the Crystallography Open Database", "space_group": "P-1", "cell": {"a": 7.323, "b": 7.752, "c": 11.539, "alpha": 73.09, "beta": 83.09, "gamma": 71.15}, "sites": [["Ag", "2i", 0.0597, 0.3027, 0.4284], ["C", "2i", 0.2003, 0.3752, 0.7719], ["C", "2i", 0.2039, 0.8672, 0.1962], ["C", "2i", 0.2144, 0.7863, 0.1022], ["C", "2i", 0.2458, 0.8855, 0.3946], ["C", "2i", 0.2715, 0.7629, 0.3105], ["C", "2i", 0.2796, 0.0901, 0.6717], ["C", "2i", 0.2973, 0.5914, 0.1273], ["C", "2i", 0.3074, 0.196, 0.8388], ["C", "2i", 0.3462, 0.0508, 0.7873], ["C", "2i", 0.3572, 0.5682, 0.3343], ["C", "2i", 0.369, 0.4843, 0.2415], ["O", "2i", 0.0813, 0.8087, 0.8257], ["O", "2i", 0.2427, 0.2081, 0.1162], ["O", "2i", 0.2898, 0.8227, 0.5001], ["N", "2i", 0.1365, 0.4078, 0.6625], ["N", "2i", 0.1662, 0.0732, 0.3374], ["N", "2i", 0.177, 0.2629, 0.6108], ["H", "2i", 0.1682, 0.859, 0.0261], ["H", "2i", 0.1726, 0.4763, 0.8058], ["H", "2i", 0.3051, 0.5314, 0.067], ["H", "2i", 0.3077, 0.9917, 0.6352], ["H", "2i", 0.3503, 0.1771, 0.9154], ["H", "2i", 0.4051, 0.4964, 0.4103], ["H", "2i", 0.4153, 0.9285, 0.8281], ["H", "2i", 0.4257, 0.3542, 0.2556], ["S", "2i", 0.1216, 0.108, 0.1967]]}}, "values": {"formation_energy_eV_per_atom": -0.11, "energy_above_hull_meV_per_atom": 323, "cohesive_energy_eV_per_atom": 5.02, "band_gap_eV": 2.56, "gap_is_direct": true, "least_direct_gap_eV": 2.56, "density_g_per_cm3": 2.18, "volume_Å3_per_atom": 10.45, "magnetic_order": "none", "covalent_groups_of_non_metals_per_formula_unit": {"C4H4N2": 1, "C7H4NO3S": 1}, "dimensions_of_bonding": 0, "is_polar": false, "nearest_neighbours_Å": {"C–H": 1.08, "C–O": 1.23, "C–N": 1.33, "C–C": 1.37, "O–S": 1.45, "Ag–N": 2.22}, "neighbours": {"Ag": "3 N (1 at 2.22 and 2 at 2.26 Å) and 1 O at 3.01 Å [AgN₃ trigonal plane; 1 more O at 3.48 Å]", "C1 and C6": "1 H at 1.08 to 1.09 Å, 1 N at 1.33 Å and 1 C at 1.39 Å (N–C–C 122 to 123°)", "C2": "2 C at 1.38 and 1.39 Å (122° apart) and 1 S at 1.77 Å", "C3, C7, C8, C9, C10 and C11": "1 H at 1.08 Å and 2 C at 1.37 to 1.40 Å (C–C–C 117 to 121°)", "C4": "1 O at 1.23 Å, 1 N at 1.36 Å and 1 C at 1.49 Å", "C5": "3 C (2 at 1.39 and 1 at 1.49 Å)", "O1 and O2": "1 S at 1.45 Å", "O3": "1 C at 1.23 Å and 1 Ag at 3.01 Å (C–O–Ag 87°)", "N1 and N3": "1 C at 1.33 Å, 1 N at 1.34 Å (C–N–N 120°) and 1 Ag at 2.26 Å", "N2": "1 C at 1.36 Å, 1 S at 1.62 Å (C–N–S 113°) and 1 Ag at 2.22 Å", "H1, H2, H3, H4, H5, H6, H7 and H8": "1 C at 1.08 to 1.09 Å", "S": "2 O at 1.45 Å (114° apart), 1 N at 1.62 Å and 1 C at 1.77 Å"}, "shortest_distances_of_other_pairs_Å": {"Ag–C": 3.09, "Ag–S": 3.35, "Ag–Ag": 3.62}, "lowest_mixture_of_other_formulas": [{"formula": "NH4CH2O2N", "space_group": "Ibam", "share_of_atoms": 0.407, "formation_energy_eV_per_atom": -0.731, "structure_is_from": "the Materials Project"}, {"formula": "C", "share_of_atoms": 0.37}, {"formula": "(NH4)2SO4", "space_group": "Pna2_1", "share_of_atoms": 0.139, "formation_energy_eV_per_atom": -0.92, "structure_is_from": "the Materials Project"}, {"formula": "Ag2S", "space_group": "P2_1/c", "share_of_atoms": 0.046, "formation_energy_eV_per_atom": -0.107, "structure_is_from": "the Materials Project"}, {"formula": "N2", "space_group": "P4_2/mnm", "share_of_atoms": 0.018, "formation_energy_eV_per_atom": -0.047, "structure_is_from": "the Materials Project"}, {"formula": "AgS2", "space_group": "Pa-3", "share_of_atoms": 0.018, "formation_energy_eV_per_atom": -0.093, "structure_is_by_analogy": true}], "energy_above_that_mixture_meV_per_atom": 323}, "measured": ["Measured at 100 K: a = 7.323 Å, b = 7.752 Å, c = 11.539 Å, α = 73.09°, β = 83.09° and γ = 71.15° (Hamamci et al., Acta Crystallographica C, 2006; COD 2014338). The relaxed volume is 4.8% smaller. In the measured cell, the relaxed fractional coordinates put every atom but H within 0.22 Å of its measured place, and every H within 0.36 Å. A measured place of H is often rough, above all where it was found with X-rays, which hardly see H and put it too near the atom that it is bonded to."], "notes_on_the_results": {"notes": ["DFT reaches this structure both by itself and after a learned potential has taken the relaxation's first steps. No distortion of lower symmetry was looked for, except any that an order of spins or orbitals brings, so the crystal may be unstable against one.", "Through its 1 O and 3 N, Ag shares a corner with 1 S. Through its 2 O and 1 N, S shares a corner with 1 Ag. That count leaves out C.", "The strongest bonds, judged by their lengths, form separate Ag₂C₂₂O₆N₆H₁₆S₂ groups, and the shortest contact between those is H–H at 2.23 Å. Between atoms other than H it is C–O at 2.93 Å.", "No moments survive from a start with parallel spins.", "The band gap is direct, at the zone-boundary point k = (0.5, 0.5, 0.5). The valence bands are as high at the zone-boundary point k = (0, 0.5, 0), to within 0.01 eV. Here k is in the reciprocal axes of the conventional cell."]}, "run_times": {"relaxation_and_ground_state": ["The learned potential PET-MAD, first guess at the structure, which DFT may not use (54 atoms): 40 s on 4 vCPUs (AMD EPYC).", "r²SCAN+rVV10 single point, 2 runs (54 atoms, 18 k-points, spin-polarised): 13 to 19 s each on 16 vCPUs.", "r²SCAN+rVV10 relaxation, 5 runs (54 atoms): from 10 s (18 k-points, 2 steps) to 36 s (18 k-points, 19 steps) on 16 vCPUs, summing to 96 s.", "r²SCAN+rVV10 single point with band energies, 3 runs (54 atoms, 18 k-points): from 14 s (bands at 46 k-points) to 56 s (bands at 111 k-points) on 16 vCPUs, summing to 99 s.", "Together these used 63 vCPU-minutes."]}}